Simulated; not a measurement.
{"formula": "Ba4Zn3Ge", "space_group": "Pmm2", "property": "plasma frequency and Fermi velocity", "method": {"name": "r²SCAN", "program": "The DFT code and BoltzTraP2 26.3.1", "known_error": "In our tests on 28 metals, its plasma frequencies missed the measured ones by 13% in the median and were mostly too high, most of all in the magnets Fe and FeSn, at 1.7 and 2.6 times the measured."}, "notes": ["BoltzTraP2 interpolated the bands from 900 irreducible k-points. The sums over the Fermi surface are at 300 K, without spin–orbit coupling. The plasma frequency is Drude's, unscreened. All electrons are taken to have one mean free path λ, which isn't calculated. Correlations that make electrons heavier are left out.", "These are the figures of the magnetic order that is given, and can change much with that order."], "caution": "The crystal's structure or ground state is in some doubt; see the notes after the results.", "values": {"plasma_frequency_eV": 1.88, "rms_fermi_velocity_1e5_m_per_s": 2.66, "resistivity_times_mean_free_path_1e-16_ohm_m2": 42.5, "lowest_plasma_frequency_eV": 0.82, "highest_plasma_frequency_eV": 2.35, "resistivity_times_mean_free_path_along_best_axis_1e-16_ohm_m2": 28.7, "resistivity_times_mean_free_path_along_worst_axis_1e-16_ohm_m2": 162, "spin_polarisation_of_current_percent": 3}, "structure": {"cell": {"a": 4.609, "b": 4.89, "c": 12.542}, "sites": [["Ba", "1a", 0, 0, 0], ["Ba", "1b", 0, 0.5, 0.4979], ["Ba", "1c", 0.5, 0, 0.7294], ["Ba", "1d", 0.5, 0.5, 0.2061], ["Zn", "1a", 0, 0, 0.306], ["Zn", "1b", 0, 0.5, 0.809], ["Zn", "1c", 0.5, 0, 0.3989], ["Ge", "1d", 0.5, 0.5, 0.9254]], "relaxed_in": "r²SCAN", "starting_structure": "a calculated one from the Alexandria database"}, "ground_state": {"method": "r²SCAN", "program": "dft", "energy_above_hull_meV_per_atom": 71, "magnetic_order": "ferromagnetic", "kind_of_order_is_decided_in_this_method": false}, "notes_on_the_results": {"notes": ["The plasma frequency is 2.35 eV along a, 2.10 along b and 0.82 along c, with a root mean square of 1.88.", "The resistivity times λ is 28.7 × 10⁻¹⁶ Ω m² along b, 33.8 along a and 162 along c, with a harmonic mean of 42.5.", "The mean plasma frequency is 1.35 eV for the majority spin and 1.31 eV for the minority spin, which add in squares. In these sums the two spins have 0.35 and 0.33 states per eV and atom, with root-mean-square velocities of 2.65 and 2.67 × 10⁵ m/s. With one relaxation time, the current's spin polarisation is 3%, in favour of the majority spin.", "The remaining notes are on the crystal's structure and ground state.", "The magnetic order is undecided, since no order with opposed spins was tried. DFT often gives a metal weak moments that the real one lacks, so this one's may not be real."]}, "run_times": {"this_property": ["r²SCAN single point with band energies, 7 runs (8 atoms, 336 k-points, spin-polarised): from 51 s (bands at 64 k-points) to 1.9 min (bands at 900 k-points) on 16 vCPUs (AMD EPYC), summing to 8.6 min.", "BoltzTraP2, band interpolation and Boltzmann transport, 4 runs (8 atoms, 12 bands): from 7 s (64 irreducible k-points) to 10 s (900 irreducible k-points) on 4 vCPUs (Intel Xeon), summing to 33 s.", "Together these used 2.3 vCPU-hours."]}}